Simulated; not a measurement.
{"formula": "Ba12MgAu5", "space_group": "Immm", "property": "orbital make-up of the electronic states", "method": {"name": "r²SCAN, with Löwdin's projections of the states", "program": "our DFT code", "known_error": "In our tests on 61 crystals, our DFT code and VASP agreed within 0.05 eV on a centre and 1 point on a share nine times in ten, but another choice of orbitals often changes a share by 10 to 60% of itself, and typically moves a centre by 0.1 eV, or by 0.3 for an early metal's d and 0.7 for a metal's p."}, "notes": ["Our DFT code projects the states on free atoms' orbitals, made orthogonal by Löwdin's method, and our own script averages over energy, so counts and shares are approximate.", "A shell's centre is the mean energy of the middle 80% of its filled states, over all its element's atoms, and its marks are the means around their 10% and 90% points. Its count includes its share of the bonds, so a formally empty shell has one too.", "Energies are from the Fermi level, and states are counted down to −12 eV, or −17 for Ba 5p. A shell may have gaps between its marks, so its centre is a mean and needn't be a level. Weight in a distant band can pull a mark far out, and the centre too.", "Densities of states are of both spins, and are converged to about 5%, except beside narrow peaks and in dips. Those at the Fermi level are averaged over about 0.1 eV, so beside a steep edge they take in its tail.", "The rest of the states lies in shells that aren't named, such as most elements' outer s, or in no orbital, as between the atoms. Most metals' empty p shells aren't projected on, so their neighbours' counts and shares take in part of that weight.", "The empty d shell of Ba is projected on for the shares, and not for the counts.", "The d shell of Ba is wide enough to take in part of the neighbours' states, so its weight at the Fermi level can be too high.", "These states are calculated without spin–orbit coupling, which would split Au 5d and Ba 5p.", "The remaining notes are on the crystal's structure and ground state.", "r²SCAN can give a metal moments that are too large, or that the real one lacks, and can choose the wrong order."], "values": {"filled_shells": {"Ba 5p": {"electrons_per_atom": 6.0, "centre_eV": -14.51, "lower_mark_eV": -14.8, "upper_mark_eV": -14.3}, "Au 5d": {"electrons_per_atom": 9.8, "centre_eV": -4.58, "lower_mark_eV": -5.0, "upper_mark_eV": -4.2}}, "states_at_the_fermi_level_per_eV_per_atom": 0.82, "mean_states_per_eV_per_atom_in_ranges_from_the_fermi_level": {"−1.5 to 0 eV": 0.68, "−0.3 to 0 eV": 0.9, "0 to 0.3 eV": 0.9, "0 to 1.5 eV": 1.26}, "shares_at_the_fermi_level_percent": {"Ba 5d": 77, "Au 5d": 1, "the rest": 22}, "states_at_the_fermi_level_per_eV_per_atom_of_its_element": {"Ba 5d": 0.95, "Au 5d": 0.037}}, "structure": {"cell": {"a": 10.943, "b": 11.735, "c": 12.192}, "sites": [["Ba", "8l", 0, 0.179, 0.283], ["Ba", "8m", 0.3162, 0, 0.1642], ["Ba", "8n", 0.2094, 0.3274, 0], ["Mg", "2a", 0, 0, 0], ["Au", "2c", 0.5, 0.5, 0], ["Au", "4h", 0, 0.3414, 0.5], ["Au", "4j", 0.5, 0, 0.376]], "relaxed_in": "r²SCAN", "starting_structure": "a calculated one from the Alexandria database"}, "ground_state": {"method": "r²SCAN", "program": "our DFT code", "energy_above_hull_meV_per_atom": 28, "magnetic_order": "ferromagnetic", "kind_of_order_is_decided_in_this_method": false}, "notes_on_the_results": {"notes": ["Within 1.5 eV of the Fermi level the density of states, per eV and atom and averaged over about 0.1 eV, is highest (1.83) at +1.45 eV. Within 1.5 eV of the Fermi level it is lowest (0.29) at the lower end of that range."]}, "run_times": {"this_property": ["Our DFT code, r²SCAN single point with density of states, 3 runs (18 atoms, 5×5×5 k-mesh, 8×8×8 k-mesh for the density of states, spin-polarised): 6.4 to 43 min each on 16 vCPUs, summing to 81 min.", "Our DFT code, r²SCAN single point with density of states (18 atoms, 7×7×7 k-mesh, 8×8×8 k-mesh for the density of states, spin-polarised): 32 min on 32 vCPUs (Intel Xeon).", "Our DFT code, r²SCAN single point with density of states, with its SCF unconverged (18 atoms, 7×7×7 k-mesh, 8×8×8 k-mesh for the density of states, spin-polarised): 22 min on 16 vCPUs (Intel Xeon).", "Together these used 44 vCPU-hours.", "Of these, the runs added for the analysis of the shells (methods run: r²SCAN) used 34 vCPU-hours.", "Of these, the runs added for the analysis of the Fermi level (methods run: r²SCAN) used 10 vCPU-hours.", "A calculation may also rest on runs that weren't added for it."]}}